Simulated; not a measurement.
{"series": "H₂ molecules in amorphous InGaZnO₄", "what_changes": "its density, by the room that its melt was given", "about": "These values are gathered from the members' own records, and the series may have further members that aren't given here. A pair of members is compared in the methods that have both. The methods disagree on it if two put it in opposite orders, each by more than any stated margin, and it's otherwise too close to tell if one is within that margin. Signs are counted likewise. A percentage is null where the mean size is within the margin. Agreement between methods doesn't show that they're right.", "quantities": [{"quantity": "the mean over sites of the formation energy at charge 0, where H₂ stays whole, in eV", "methods_and_checks": ["Plane-wave PAW DFT, in periodic amorphous cells of about 72 metal atoms that a learned potential quenched and r²SCAN relaxed. r²SCAN found the structures, and the hybrids are single points there. DD-PBE0 has 1/ε∞ of exact exchange, and HISS is a double range-separated hybrid. \"HSE06, relaxed\" is no single point, but has each structure converged again in HSE06. At each charge DFT relaxed starting structures about the site, and for a full shell that stayed there a learned potential proposed more. The lowest form at the site was taken, which needn't be the lowest in the cell. Where hops were searched, it then settled, step by step, into any lower minimum that it reaches with its electrons kept, either over less than 0.2 eV or, if that minimum is no hop away, by a way no higher than its lowest hop. Values are for the settled form unless they say otherwise. Only intact H₂ was searched, and a split pair may lie lower. Its turning is treated as a harmonic vibration, which is crude in a wide void. A formation energy has the Fermi level at the conduction edge, counts O from ½O₂ and H from ½H₂ at rest, and has Kumagai and Oba's correction for a charge's images. A level (q/q′) is the Fermi level at which those charges tie. Levels are counted from the same method's conduction edge in the perfect cell, with its atoms at rest, so a negative one is in the gap and a positive one in the band. A site that has no such form, as one that traps nothing, has no value. Two sites of a cell that give the same values, as where they lead to one form, count once. The methods share their sites, so they can agree on a difference that is only the sites' scatter, and the margin is only about one standard error of a difference. From each method's conduction edge, 29 levels lay on average 0.57 eV higher in r²SCAN than in the RPA with G₀W₀'s edge, and 0.40 higher in HSE06 (19 and 14% of G₀W₀'s gap). DD-PBE0's and HISS's differed from the RPA's by 2 and 5% of it (root mean squares), though their gaps are 17% wider. In a larger sample r²SCAN's offset from the RPA was about 60% greater in Ga₂O₃ than in In-rich films, and HSE06's 35% (from seven and eight levels), so both probably understate a fall in levels with Ga. Shallow forms may ionise in a larger cell, and are commonest in films with little Ga. We found no measured energy of H₂ in such a film, so that is unchecked. In crystalline ZnO, r²SCAN's harmonic H–H stretch was 1.4% under the one that measured lines imply."], "members": [{"member": "5.84 g/cm³, cooled at 10 K/ps", "note": "Over 8 of 8 sites, with a standard error of about 0.03.", "r²SCAN": 0.09, "HSE06": 0.2, "DD-PBE0": 0.18, "HISS": 0.14, "HSE06, relaxed": 0.2}, {"member": "5.53 g/cm³, cooled at 10 K/ps", "note": "Over 6 of 8 sites, with a standard error of about 0.02.", "r²SCAN": -0.03, "HSE06": 0.05, "DD-PBE0": 0.04, "HISS": 0.01, "HSE06, relaxed": 0.05}, {"member": "5.24 g/cm³, cooled at 10 K/ps", "note": "Over 8 of 8 sites, with a standard error of about 0.01.", "r²SCAN": -0.1, "HSE06": -0.03, "DD-PBE0": -0.03, "HISS": -0.05, "HSE06, relaxed": -0.03}, {"member": "4.75 g/cm³, cooled at 10 K/ps", "note": "Over 5 of 8 sites, with a standard error of about 0.01.", "r²SCAN": -0.13, "HSE06": -0.09, "DD-PBE0": -0.09, "HISS": -0.1, "HSE06, relaxed": -0.09}], "agreement": {"margin": 0.04, "all methods": {"on_each_member's_sign": {"agree": 2, "disagree": 0, "too_close_to_tell": 2}, "on_each_pair's_order": {"agree": 5, "disagree": 0, "too_close_to_tell": 1}}, "HSE06 against r²SCAN": {"on_each_member's_sign": {"agree": 2, "disagree": 0, "too_close_to_tell": 2}, "on_each_pair's_order": {"agree": 5, "disagree": 0, "too_close_to_tell": 1}, "mean_difference": 0.075, "mean_absolute_difference_as_percent_of_the_mean_size": 85.7, "mean_absolute_difference_in_changes_between_members_as_percent_of_their_mean_size": 30.1}, "DD-PBE0 against r²SCAN": {"on_each_member's_sign": {"agree": 2, "disagree": 0, "too_close_to_tell": 2}, "on_each_pair's_order": {"agree": 5, "disagree": 0, "too_close_to_tell": 1}, "mean_difference": 0.0675, "mean_absolute_difference_as_percent_of_the_mean_size": 77.1, "mean_absolute_difference_in_changes_between_members_as_percent_of_their_mean_size": 20.5}, "HISS against r²SCAN": {"on_each_member's_sign": {"agree": 3, "disagree": 0, "too_close_to_tell": 1}, "on_each_pair's_order": {"agree": 5, "disagree": 0, "too_close_to_tell": 1}, "mean_difference": 0.0425, "mean_absolute_difference_as_percent_of_the_mean_size": 48.6, "mean_absolute_difference_in_changes_between_members_as_percent_of_their_mean_size": 9.6}, "HSE06, relaxed against r²SCAN": {"on_each_member's_sign": {"agree": 2, "disagree": 0, "too_close_to_tell": 2}, "on_each_pair's_order": {"agree": 5, "disagree": 0, "too_close_to_tell": 1}, "mean_difference": 0.075, "mean_absolute_difference_as_percent_of_the_mean_size": 85.7, "mean_absolute_difference_in_changes_between_members_as_percent_of_their_mean_size": 30.1}}}, {"quantity": "the mean over sites of the barrier of the lowest hop found at charge 0 (from H₂ to one H on metal and a hydroxyl), in eV", "methods_and_checks": ["Plane-wave PAW DFT, in periodic amorphous cells of about 72 metal atoms that a learned potential quenched and r²SCAN relaxed. r²SCAN found the structures, and the hybrids are single points there. DD-PBE0 has 1/ε∞ of exact exchange, and HISS is a double range-separated hybrid. \"HSE06, relaxed\" is no single point, but has each structure converged again in HSE06. At each charge DFT relaxed starting structures about the site, and for a full shell that stayed there a learned potential proposed more. The lowest form at the site was taken, which needn't be the lowest in the cell. Where hops were searched, it then settled, step by step, into any lower minimum that it reaches with its electrons kept, either over less than 0.2 eV or, if that minimum is no hop away, by a way no higher than its lowest hop. Values are for the settled form unless they say otherwise. Only intact H₂ was searched, and a split pair may lie lower. Its turning is treated as a harmonic vibration, which is crude in a wide void. A hop moves an O or H by over 1.5 Å to another site, or changes what an H is bonded to. It keeps any trapped electrons at every minimum and saddle on its way, and in r²SCAN has a barrier back of at least 0.15 eV. Its barrier is r²SCAN's highest saddle over the start, with no zero-point energy or correction for images. Where it has several, those within 0.1 eV of that one were tested too, and some lower ones, as where its prefactor is large. Its rate adds the waiting time over any of them that lengthens the wait by a quarter or more in some method. An untested one may still be the slowest. A rate is along that one way, and counts no time in any minimum but the start. A hop's end may fall further. A single hop may be undone, so these aren't the activation energies of diffusion. A hop is a site's lowest of its sort in r²SCAN, even where the defect would sooner ionise. A site has no value where none of that sort was converged, and may have none where its search suggests a lower one, so those that have one needn't be typical. Nor has it one in a method in which the hop is shallow, with a filled level at its start or a counted saddle over the conduction edge or within 0.3 eV of it. Two sites of a cell that give the same values, as where they lead to one form, count once. The methods share their sites, so they can agree on a difference that is only the sites' scatter, and the margin is only about one standard error of a difference. Against the RPA at the same structures, 36 barriers of defects with H were on average 12% lower in r²SCAN, and 7 to 8% in HSE06 and DD-PBE0, while HISS's scattered by 12%. For 24 of bare vacancies, the root mean square difference was 5% in HSE06 and DD-PBE0, 10% in r²SCAN and 14% in HISS. Converged again in cells eight times as large, in r²SCAN at the lower cutoff, 61 barriers moved by 0.10 eV (root mean square; 12% of their mean), and most where the defect rearranges the film widely. Nine more had saddles whose filled level lay over r²SCAN's conduction edge or within 0.3 eV of it, and at least four of those ionised. Even with their electrons kept at the defect, the nine fell by 25% on average (17% in HSE06 at those structures), and two by over 75%. We found no measured barrier or rate that is known to be this defect's, so these values are unchecked. Models of films' anneals and transistors' drift that were built on like calculations have missed their tests against measurements."], "members": [{"member": "5.84 g/cm³, cooled at 10 K/ps", "note": "Over 8 of 8 sites, with a standard error of about 0.05.", "r²SCAN": 0.51, "HSE06": 0.5, "DD-PBE0": 0.52, "HISS": 0.58, "HSE06, relaxed": 0.5}, {"member": "5.53 g/cm³, cooled at 10 K/ps", "note": "Over 6 of 8 sites, with a standard error of about 0.10.", "r²SCAN": 0.69, "HSE06": 0.71, "DD-PBE0": 0.72, "HISS": 0.78, "HSE06, relaxed": 0.71}, {"member": "5.24 g/cm³, cooled at 10 K/ps", "note": "Over 8 of 8 sites, with a standard error of about 0.08.", "r²SCAN": 0.49, "HSE06": 0.53, "DD-PBE0": 0.55, "HISS": 0.6, "HSE06, relaxed": 0.54}, {"member": "4.75 g/cm³, cooled at 10 K/ps", "note": "Over 5 of 8 sites, with a standard error of about 0.03.", "r²SCAN": 0.35, "HSE06": 0.37, "DD-PBE0": 0.4, "HISS": 0.43, "HSE06, relaxed": 0.37}], "agreement": {"margin": 0.14, "all methods": {"on_each_member's_sign": {"agree": 4, "disagree": 0}, "on_each_pair's_order": {"agree": 3, "disagree": 0, "too_close_to_tell": 3}}, "HSE06 against r²SCAN": {"on_each_member's_sign": {"agree": 4, "disagree": 0}, "on_each_pair's_order": {"agree": 3, "disagree": 0, "too_close_to_tell": 3}, "mean_difference": 0.0175, "mean_absolute_difference_as_percent_of_the_mean_size": 4.4, "mean_absolute_difference_in_changes_between_members_as_percent_of_their_mean_size": 14.4}, "DD-PBE0 against r²SCAN": {"on_each_member's_sign": {"agree": 4, "disagree": 0}, "on_each_pair's_order": {"agree": 3, "disagree": 0, "too_close_to_tell": 3}, "mean_difference": 0.0375, "mean_absolute_difference_as_percent_of_the_mean_size": 7.4, "mean_absolute_difference_in_changes_between_members_as_percent_of_their_mean_size": 16.3}, "HISS against r²SCAN": {"on_each_member's_sign": {"agree": 4, "disagree": 0}, "on_each_pair's_order": {"agree": 4, "disagree": 0, "too_close_to_tell": 2}, "mean_difference": 0.0875, "mean_absolute_difference_as_percent_of_the_mean_size": 17.2, "mean_absolute_difference_in_changes_between_members_as_percent_of_their_mean_size": 12.5}, "HSE06, relaxed against r²SCAN": {"on_each_member's_sign": {"agree": 4, "disagree": 0}, "on_each_pair's_order": {"agree": 3, "disagree": 0, "too_close_to_tell": 3}, "mean_difference": 0.02, "mean_absolute_difference_as_percent_of_the_mean_size": 4.9, "mean_absolute_difference_in_changes_between_members_as_percent_of_their_mean_size": 17.3}}}, {"quantity": "the mean over sites of log10 of the rate per second of the lowest hop found at charge 0 (from H₂ to one H on metal and a hydroxyl), at 400 °C", "methods_and_checks": ["Plane-wave PAW DFT, in periodic amorphous cells of about 72 metal atoms that a learned potential quenched and r²SCAN relaxed. r²SCAN found the structures, and the hybrids are single points there. DD-PBE0 has 1/ε∞ of exact exchange, and HISS is a double range-separated hybrid. \"HSE06, relaxed\" is no single point, but has each structure converged again in HSE06. At each charge DFT relaxed starting structures about the site, and for a full shell that stayed there a learned potential proposed more. The lowest form at the site was taken, which needn't be the lowest in the cell. Where hops were searched, it then settled, step by step, into any lower minimum that it reaches with its electrons kept, either over less than 0.2 eV or, if that minimum is no hop away, by a way no higher than its lowest hop. Values are for the settled form unless they say otherwise. Only intact H₂ was searched, and a split pair may lie lower. Its turning is treated as a harmonic vibration, which is crude in a wide void. A hop moves an O or H by over 1.5 Å to another site, or changes what an H is bonded to. It keeps any trapped electrons at every minimum and saddle on its way, and in r²SCAN has a barrier back of at least 0.15 eV. Its barrier is r²SCAN's highest saddle over the start, with no zero-point energy or correction for images. Where it has several, those within 0.1 eV of that one were tested too, and some lower ones, as where its prefactor is large. Its rate adds the waiting time over any of them that lengthens the wait by a quarter or more in some method. An untested one may still be the slowest. A rate is along that one way, and counts no time in any minimum but the start. A hop's end may fall further. A single hop may be undone, so these aren't the activation energies of diffusion. A hop is a site's lowest of its sort in r²SCAN, even where the defect would sooner ionise. A site has no value where none of that sort was converged, and may have none where its search suggests a lower one, so those that have one needn't be typical. Nor has it one in a method in which the hop is shallow, with a filled level at its start or a counted saddle over the conduction edge or within 0.3 eV of it. Rates are from harmonic transition-state theory with quantum modes and no thermal expansion, times Skodje and Truhlar's tunnelling factor for a parabolic barrier. A prefactor is one saddle's rate divided by exp(−barrier/kT), so it includes the zero-point energy, which the barrier leaves out. Every method's rate has r²SCAN's prefactor, in which any other mode within 15 cm⁻¹ of zero counts as 15. Two sites of a cell that give the same values, as where they lead to one form, count once. The methods share their sites, so they can agree on a difference that is only the sites' scatter, and the margin is only about one standard error of a difference. Against the RPA at the same structures, 36 barriers of defects with H were on average 12% lower in r²SCAN, and 7 to 8% in HSE06 and DD-PBE0, while HISS's scattered by 12%. For 24 of bare vacancies, the root mean square difference was 5% in HSE06 and DD-PBE0, 10% in r²SCAN and 14% in HISS. Converged again in cells eight times as large, in r²SCAN at the lower cutoff, 61 barriers moved by 0.10 eV (root mean square; 12% of their mean), and most where the defect rearranges the film widely. Nine more had saddles whose filled level lay over r²SCAN's conduction edge or within 0.3 eV of it, and at least four of those ionised. Even with their electrons kept at the defect, the nine fell by 25% on average (17% in HSE06 at those structures), and two by over 75%. We found no measured barrier or rate that is known to be this defect's, so these values are unchecked. Models of films' anneals and transistors' drift that were built on like calculations have missed their tests against measurements."], "members": [{"member": "5.84 g/cm³, cooled at 10 K/ps", "note": "Over 8 of 8 sites, with a standard error of about 0.47.", "r²SCAN": 8.7, "HSE06": 8.7, "DD-PBE0": 8.7, "HISS": 8.2, "HSE06, relaxed": 8.7}, {"member": "5.53 g/cm³, cooled at 10 K/ps", "note": "Over 6 of 8 sites, with a standard error of about 0.82.", "r²SCAN": 6.8, "HSE06": 6.6, "DD-PBE0": 6.5, "HISS": 6.1, "HSE06, relaxed": 6.6}, {"member": "5.24 g/cm³, cooled at 10 K/ps", "note": "Over 8 of 8 sites, with a standard error of about 0.54.", "r²SCAN": 7.4, "HSE06": 7.1, "DD-PBE0": 6.9, "HISS": 6.6, "HSE06, relaxed": 7.0}, {"member": "4.75 g/cm³, cooled at 10 K/ps", "note": "Over 5 of 8 sites, with a standard error of about 0.47.", "r²SCAN": 9.0, "HSE06": 8.9, "DD-PBE0": 8.6, "HISS": 8.4, "HSE06, relaxed": 8.8}], "agreement": {"margin": 1.17, "all methods": {"on_each_member's_sign": {"agree": 4, "disagree": 0}, "on_each_pair's_order": {"agree": 4, "disagree": 0, "too_close_to_tell": 2}}, "HSE06 against r²SCAN": {"on_each_member's_sign": {"agree": 4, "disagree": 0}, "on_each_pair's_order": {"agree": 4, "disagree": 0, "too_close_to_tell": 2}, "mean_difference": -0.15, "mean_absolute_difference_as_percent_of_the_mean_size": 1.9, "mean_absolute_difference_in_changes_between_members_as_percent_of_their_mean_size": 12.7}, "DD-PBE0 against r²SCAN": {"on_each_member's_sign": {"agree": 4, "disagree": 0}, "on_each_pair's_order": {"agree": 4, "disagree": 0, "too_close_to_tell": 2}, "mean_difference": -0.3, "mean_absolute_difference_as_percent_of_the_mean_size": 3.8, "mean_absolute_difference_in_changes_between_members_as_percent_of_their_mean_size": 20.3}, "HISS against r²SCAN": {"on_each_member's_sign": {"agree": 4, "disagree": 0}, "on_each_pair's_order": {"agree": 4, "disagree": 0, "too_close_to_tell": 2}, "mean_difference": -0.65, "mean_absolute_difference_as_percent_of_the_mean_size": 8.2, "mean_absolute_difference_in_changes_between_members_as_percent_of_their_mean_size": 12.7}, "HSE06, relaxed against r²SCAN": {"on_each_member's_sign": {"agree": 4, "disagree": 0}, "on_each_pair's_order": {"agree": 4, "disagree": 0, "too_close_to_tell": 2}, "mean_difference": -0.2, "mean_absolute_difference_as_percent_of_the_mean_size": 2.5, "mean_absolute_difference_in_changes_between_members_as_percent_of_their_mean_size": 15.2}}}, {"quantity": "the mean over sites of the barrier of the lowest hop found at charge 0 (H₂ moves to another place), in eV", "methods_and_checks": ["Plane-wave PAW DFT, in periodic amorphous cells of about 72 metal atoms that a learned potential quenched and r²SCAN relaxed. r²SCAN found the structures, and the hybrids are single points there. DD-PBE0 has 1/ε∞ of exact exchange, and HISS is a double range-separated hybrid. \"HSE06, relaxed\" is no single point, but has each structure converged again in HSE06. At each charge DFT relaxed starting structures about the site, and for a full shell that stayed there a learned potential proposed more. The lowest form at the site was taken, which needn't be the lowest in the cell. Where hops were searched, it then settled, step by step, into any lower minimum that it reaches with its electrons kept, either over less than 0.2 eV or, if that minimum is no hop away, by a way no higher than its lowest hop. Values are for the settled form unless they say otherwise. Only intact H₂ was searched, and a split pair may lie lower. Its turning is treated as a harmonic vibration, which is crude in a wide void. A hop moves an O or H by over 1.5 Å to another site, or changes what an H is bonded to. It keeps any trapped electrons at every minimum and saddle on its way, and in r²SCAN has a barrier back of at least 0.15 eV. Its barrier is r²SCAN's highest saddle over the start, with no zero-point energy or correction for images. Where it has several, those within 0.1 eV of that one were tested too, and some lower ones, as where its prefactor is large. Its rate adds the waiting time over any of them that lengthens the wait by a quarter or more in some method. An untested one may still be the slowest. A rate is along that one way, and counts no time in any minimum but the start. A hop's end may fall further. A single hop may be undone, so these aren't the activation energies of diffusion. A hop is a site's lowest of its sort in r²SCAN, even where the defect would sooner ionise. A site has no value where none of that sort was converged, and may have none where its search suggests a lower one, so those that have one needn't be typical. Nor has it one in a method in which the hop is shallow, with a filled level at its start or a counted saddle over the conduction edge or within 0.3 eV of it. Two sites of a cell that give the same values, as where they lead to one form, count once. The methods share their sites, so they can agree on a difference that is only the sites' scatter, and the margin is only about one standard error of a difference. Against the RPA at the same structures, 36 barriers of defects with H were on average 12% lower in r²SCAN, and 7 to 8% in HSE06 and DD-PBE0, while HISS's scattered by 12%. For 24 of bare vacancies, the root mean square difference was 5% in HSE06 and DD-PBE0, 10% in r²SCAN and 14% in HISS. Converged again in cells eight times as large, in r²SCAN at the lower cutoff, 61 barriers moved by 0.10 eV (root mean square; 12% of their mean), and most where the defect rearranges the film widely. Nine more had saddles whose filled level lay over r²SCAN's conduction edge or within 0.3 eV of it, and at least four of those ionised. Even with their electrons kept at the defect, the nine fell by 25% on average (17% in HSE06 at those structures), and two by over 75%. We found no measured barrier or rate that is known to be this defect's, so these values are unchecked. Models of films' anneals and transistors' drift that were built on like calculations have missed their tests against measurements."], "members": [{"member": "5.84 g/cm³, cooled at 10 K/ps", "note": "Over 8 of 8 sites, with a standard error of about 0.16.", "r²SCAN": 0.91, "HSE06": 0.91, "DD-PBE0": 0.91, "HISS": 0.94, "HSE06, relaxed": 0.91}, {"member": "5.53 g/cm³, cooled at 10 K/ps", "note": "Over 6 of 8 sites, with a standard error of about 0.11.", "r²SCAN": 0.57, "HSE06": 0.6, "DD-PBE0": 0.6, "HISS": 0.61, "HSE06, relaxed": 0.6}, {"member": "5.24 g/cm³, cooled at 10 K/ps", "note": "Over 7 of 8 sites, with a standard error of about 0.21.", "r²SCAN": 0.9, "HSE06": 0.91, "DD-PBE0": 0.9, "HISS": 0.9, "HSE06, relaxed": 0.92}], "agreement": {"margin": 0.29, "all methods": {"on_each_member's_sign": {"agree": 3, "disagree": 0}, "on_each_pair's_order": {"agree": 1, "disagree": 0, "too_close_to_tell": 2}}, "HSE06 against r²SCAN": {"on_each_member's_sign": {"agree": 3, "disagree": 0}, "on_each_pair's_order": {"agree": 2, "disagree": 0, "too_close_to_tell": 1}, "mean_difference": 0.0133, "mean_absolute_difference_as_percent_of_the_mean_size": 1.7, "mean_absolute_difference_in_changes_between_members_as_percent_of_their_mean_size": null}, "DD-PBE0 against r²SCAN": {"on_each_member's_sign": {"agree": 3, "disagree": 0}, "on_each_pair's_order": {"agree": 2, "disagree": 0, "too_close_to_tell": 1}, "mean_difference": 0.01, "mean_absolute_difference_as_percent_of_the_mean_size": 1.3, "mean_absolute_difference_in_changes_between_members_as_percent_of_their_mean_size": null}, "HISS against r²SCAN": {"on_each_member's_sign": {"agree": 3, "disagree": 0}, "on_each_pair's_order": {"agree": 1, "disagree": 0, "too_close_to_tell": 2}, "mean_difference": 0.0233, "mean_absolute_difference_as_percent_of_the_mean_size": 2.9, "mean_absolute_difference_in_changes_between_members_as_percent_of_their_mean_size": null}, "HSE06, relaxed against r²SCAN": {"on_each_member's_sign": {"agree": 3, "disagree": 0}, "on_each_pair's_order": {"agree": 2, "disagree": 0, "too_close_to_tell": 1}, "mean_difference": 0.0167, "mean_absolute_difference_as_percent_of_the_mean_size": 2.1, "mean_absolute_difference_in_changes_between_members_as_percent_of_their_mean_size": null}}}, {"quantity": "the mean over sites of log10 of the rate per second of the lowest hop found at charge 0 (H₂ moves to another place), at 400 °C", "methods_and_checks": ["Plane-wave PAW DFT, in periodic amorphous cells of about 72 metal atoms that a learned potential quenched and r²SCAN relaxed. r²SCAN found the structures, and the hybrids are single points there. DD-PBE0 has 1/ε∞ of exact exchange, and HISS is a double range-separated hybrid. \"HSE06, relaxed\" is no single point, but has each structure converged again in HSE06. At each charge DFT relaxed starting structures about the site, and for a full shell that stayed there a learned potential proposed more. The lowest form at the site was taken, which needn't be the lowest in the cell. Where hops were searched, it then settled, step by step, into any lower minimum that it reaches with its electrons kept, either over less than 0.2 eV or, if that minimum is no hop away, by a way no higher than its lowest hop. Values are for the settled form unless they say otherwise. Only intact H₂ was searched, and a split pair may lie lower. Its turning is treated as a harmonic vibration, which is crude in a wide void. A hop moves an O or H by over 1.5 Å to another site, or changes what an H is bonded to. It keeps any trapped electrons at every minimum and saddle on its way, and in r²SCAN has a barrier back of at least 0.15 eV. Its barrier is r²SCAN's highest saddle over the start, with no zero-point energy or correction for images. Where it has several, those within 0.1 eV of that one were tested too, and some lower ones, as where its prefactor is large. Its rate adds the waiting time over any of them that lengthens the wait by a quarter or more in some method. An untested one may still be the slowest. A rate is along that one way, and counts no time in any minimum but the start. A hop's end may fall further. A single hop may be undone, so these aren't the activation energies of diffusion. A hop is a site's lowest of its sort in r²SCAN, even where the defect would sooner ionise. A site has no value where none of that sort was converged, and may have none where its search suggests a lower one, so those that have one needn't be typical. Nor has it one in a method in which the hop is shallow, with a filled level at its start or a counted saddle over the conduction edge or within 0.3 eV of it. Rates are from harmonic transition-state theory with quantum modes and no thermal expansion, times Skodje and Truhlar's tunnelling factor for a parabolic barrier. A prefactor is one saddle's rate divided by exp(−barrier/kT), so it includes the zero-point energy, which the barrier leaves out. Every method's rate has r²SCAN's prefactor, in which any other mode within 15 cm⁻¹ of zero counts as 15. Two sites of a cell that give the same values, as where they lead to one form, count once. The methods share their sites, so they can agree on a difference that is only the sites' scatter, and the margin is only about one standard error of a difference. Against the RPA at the same structures, 36 barriers of defects with H were on average 12% lower in r²SCAN, and 7 to 8% in HSE06 and DD-PBE0, while HISS's scattered by 12%. For 24 of bare vacancies, the root mean square difference was 5% in HSE06 and DD-PBE0, 10% in r²SCAN and 14% in HISS. Converged again in cells eight times as large, in r²SCAN at the lower cutoff, 61 barriers moved by 0.10 eV (root mean square; 12% of their mean), and most where the defect rearranges the film widely. Nine more had saddles whose filled level lay over r²SCAN's conduction edge or within 0.3 eV of it, and at least four of those ionised. Even with their electrons kept at the defect, the nine fell by 25% on average (17% in HSE06 at those structures), and two by over 75%. We found no measured barrier or rate that is known to be this defect's, so these values are unchecked. Models of films' anneals and transistors' drift that were built on like calculations have missed their tests against measurements."], "members": [{"member": "5.84 g/cm³, cooled at 10 K/ps", "note": "Over 8 of 8 sites, with a standard error of about 1.25.", "r²SCAN": 5.5, "HSE06": 5.5, "DD-PBE0": 5.5, "HISS": 5.3, "HSE06, relaxed": 5.5}, {"member": "5.53 g/cm³, cooled at 10 K/ps", "note": "Over 6 of 8 sites, with a standard error of about 0.82.", "r²SCAN": 7.4, "HSE06": 7.2, "DD-PBE0": 7.2, "HISS": 7.1, "HSE06, relaxed": 7.1}, {"member": "5.24 g/cm³, cooled at 10 K/ps", "note": "Over 6 of 8 sites, with a standard error of about 2.10.", "r²SCAN": 4.1, "HSE06": 4.0, "DD-PBE0": 4.0, "HISS": 4.0, "HSE06, relaxed": 4.0}], "agreement": {"margin": 2.97, "all methods": {"on_each_member's_sign": {"agree": 3, "disagree": 0}, "on_each_pair's_order": {"agree": 1, "disagree": 0, "too_close_to_tell": 2}}, "HSE06 against r²SCAN": {"on_each_member's_sign": {"agree": 3, "disagree": 0}, "on_each_pair's_order": {"agree": 1, "disagree": 0, "too_close_to_tell": 2}, "mean_difference": -0.1, "mean_absolute_difference_as_percent_of_the_mean_size": 1.8, "mean_absolute_difference_in_changes_between_members_as_percent_of_their_mean_size": null}, "DD-PBE0 against r²SCAN": {"on_each_member's_sign": {"agree": 3, "disagree": 0}, "on_each_pair's_order": {"agree": 1, "disagree": 0, "too_close_to_tell": 2}, "mean_difference": -0.1, "mean_absolute_difference_as_percent_of_the_mean_size": 1.8, "mean_absolute_difference_in_changes_between_members_as_percent_of_their_mean_size": null}, "HISS against r²SCAN": {"on_each_member's_sign": {"agree": 3, "disagree": 0}, "on_each_pair's_order": {"agree": 1, "disagree": 0, "too_close_to_tell": 2}, "mean_difference": -0.2, "mean_absolute_difference_as_percent_of_the_mean_size": 3.5, "mean_absolute_difference_in_changes_between_members_as_percent_of_their_mean_size": null}, "HSE06, relaxed against r²SCAN": {"on_each_member's_sign": {"agree": 3, "disagree": 0}, "on_each_pair's_order": {"agree": 1, "disagree": 0, "too_close_to_tell": 2}, "mean_difference": -0.133, "mean_absolute_difference_as_percent_of_the_mean_size": 2.4, "mean_absolute_difference_in_changes_between_members_as_percent_of_their_mean_size": null}}}]}